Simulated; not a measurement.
{"formula": "Sm2Mo3O12", "space_group": "C2/c", "property": "electronic permittivity and Born charges", "method": {"name": "HSE06 perturbation theory, with the ions held, on the structure from r²SCAN", "program": "our DFT code", "known_error": "In our tests of HSE06 on 19 crystals without moments, the electronic permittivity was typically 2% from the measured one, and at worst 35% too low, but no tested crystal had 4f in the core."}, "notes": ["The indices and the reflectance, at normal incidence, hold well below the gap and above the vibrations, and the polarisability is by Clausius and Mossotti's relation. A single permittivity is a mean over directions, and the single index and the reflectance follow from the mean electronic permittivity. The principal indices are listed lowest first, and the birefringence is their spread.", "Tensors have x along a and y in the plane of a and b, and a Born tensor is that of the atom at its site's listed position, with a row for each direction of the field. An element's sites are numbered in the structure's order.", "The structure's stability wasn't tested in HSE06.", "The remaining notes are on the crystal's structure and ground state.", "Sm is calculated as trivalent, with its 4f electrons held in the core, so their moment and levels are left out. Its PAW file is pslibrary's, regenerated with an added f projector that was set by agreement with VASP.", "Sm's empty 4f level may really lie below the conduction band, and narrow the gap.", "The gap in r²SCAN is usually too narrow, unless a real 4f level lies inside it."], "caution": "The crystal's structure or ground state is in some doubt; see the notes after the results.", "structure": {"cell": {"a": 7.562, "b": 11.47, "c": 11.587, "beta": 108.93}, "sites": [["Sm", "8f", 0.1665, 0.1233, 0.0911], ["Mo", "4e", 0, 0.8709, 0.25], ["Mo", "8f", 0.1498, 0.3874, 0.5631], ["O", "8f", 0.0434, 0.4622, 0.9102], ["O", "8f", 0.0536, 0.2835, 0.4507], ["O", "8f", 0.1257, 0.2078, 0.8872], ["O", "8f", 0.1425, 0.0439, 0.4565], ["O", "8f", 0.167, 0.0408, 0.7193], ["O", "8f", 0.2415, 0.3123, 0.7026]], "relaxed_in": "r²SCAN", "starting_structure": "a calculated one from the Materials Project"}, "values": {"electronic_permittivity": 3.8, "refractive_index": 1.95, "principal_refractive_indices": [1.93, 1.941, 1.975], "birefringence": 0.045, "reflectance_below_the_gap": 0.104, "electronic_polarisability_Å3_per_formula_unit": 27.4, "electronic_permittivity_tensor": [[3.86, 0, 0.08], [0, 3.77, 0], [0.08, 0, 3.77]], "born_charges_e": [{"site": "Sm", "mean": 4.62, "tensor": [[4.77, 0.19, -0.26], [0.04, 4.35, -0.23], [0.27, -0.03, 4.76]]}, {"site": "Mo1", "mean": 4.8, "tensor": [[4.19, 0, 0.65], [0, 5.09, 0], [-0.28, 0, 5.11]]}, {"site": "Mo2", "mean": 5.04, "tensor": [[5.45, -0.18, 0.48], [-0.04, 4.96, -0.09], [0.14, -0.6, 4.71]]}, {"site": "O1", "mean": -2.01, "tensor": [[-3.22, -0.76, 0.1], [-0.82, -1.76, -0.41], [-0.05, -0.61, -1.06]]}, {"site": "O2", "mean": -1.76, "tensor": [[-1.1, -0.36, -0.41], [-0.59, -2.51, -1.26], [-0.4, -1.24, -1.68]]}, {"site": "O3", "mean": -2.19, "tensor": [[-1.23, -0.46, -0.51], [-0.55, -2.16, -1.02], [-0.46, -0.91, -3.18]]}, {"site": "O4", "mean": -2.35, "tensor": [[-3.82, -0.84, 0.18], [-0.76, -2.01, 0.36], [0.21, 0.23, -1.23]]}, {"site": "O5", "mean": -1.76, "tensor": [[-1.98, 1.29, 0.36], [1.2, -2.06, -0.51], [0.47, -0.44, -1.24]]}, {"site": "O6", "mean": -1.98, "tensor": [[-0.96, -0.2, -0.26], [-0.1, -1.35, 0.82], [-0.04, 0.78, -3.64]]}]}, "ground_state": {"method": "r²SCAN", "program": "our DFT code", "energy_above_hull_meV_per_atom": 0, "magnetic_order_without_4f_moments": "none"}, "notes_on_the_results": {"notes": ["The remaining notes are on the crystal's structure and ground state.", "Learned potentials relaxed some other structures of this formula and put them higher, and DFT didn't calculate them, so one may still be lower."]}, "run_times": {"this_property": ["Our DFT code, HSE06 single point (34 atoms, 9 k-points): 3.5 min on 16 vCPUs (Intel Xeon).", "Our DFT code, HSE06 DFPT permittivity and Born charges with their ground state (34 atoms, 9 k-points): 6.3 min on 32 vCPUs (Intel Xeon).", "Together these used 4.3 vCPU-hours."]}}